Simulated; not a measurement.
{"formula": "Cs2ScTe3O12", "space_group": "R-3m", "property": "band gap", "method": {"name": "HSE06, without phonons or spin–orbit coupling", "program": "dft", "known_error": "In our tests HSE06 and r²SCAN disagreed on which magnets are half-metals, as on Co₂MnSi and Co₂FeSi, and we have no test of one spin's gap against measurement."}, "notes": ["HSE06 exaggerates a metal's splitting of the spins, and can make a half-metal of one that really has no such gap, or no moments.", "The calculation keeps the crystal's symmetry, so it could miss a gap that needs orbitals or charges to order, or atoms to pair.", "The remaining notes are on the crystal's structure and ground state.", "Without a U, r²SCAN can turn an insulating oxide or halide with moments into a metal.", "r²SCAN can give a metal moments that are too large, or that the real one lacks, and can choose the wrong order."], "caution": "The crystal's structure or ground state is in some doubt; see the notes after the results.", "values": {"band_gap_eV": 0.0, "gap_of_one_spin_eV": 3.79, "sizes_of_the_largest_moments_within_atomic_spheres_μB": {"O": 0.12}}, "structure": {"cell": {"a": 7.289, "c": 18.091}, "sites": [["Cs", "6c", 0, 0, 0.3738], ["Sc", "3a", 0, 0, 0], ["Te", "9d", 0.5, 0, 0.5], ["O", "18h", 0.1306, 0.8694, 0.1871], ["O", "18h", 0.1352, 0.8648, 0.9338]], "relaxed_in": "r²SCAN", "starting_structure": "a calculated one from the Alexandria database"}, "ground_state": {"method": "r²SCAN", "program": "dft", "energy_above_hull_meV_per_atom": 0, "band_gap_eV": 0.0, "band_gap_with_spin_orbit_eV": 0.0, "magnetic_order": "ferromagnetic", "kind_of_order_is_decided_in_this_method": false}, "notes_on_the_results": {"notes": ["It is a half-metal in HSE06: the majority spin has a gap of 3.79 eV, with the Fermi level about 0.5 eV above the gap's lower edge.", "In r²SCAN it is a half-metal too.", "The remaining notes are on the crystal's structure and ground state.", "The magnetic order is undecided, since the lowest states are too close to rank with confidence.", "The ground state's Fermi level lies about 0.2 eV below a gap of about 2.3 eV, with 1 hole between them for every 18 atoms."]}, "run_times": {"this_property": ["HSE06 single point with band energies (18 atoms, 4×4×4 k-mesh, bands at 4 k-points, spin-polarised): 2.0 min on 16 vCPUs (Intel Xeon)."]}}